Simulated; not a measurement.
{"material": "amorphous SiO₂/largely crystalline HfO₂ with an oxide layer of 75% Tl and 25% La", "family": "dipole layers between amorphous silica and largely crystalline hafnia", "design": {"dopant": "Tl", "codopant": "La", "share": 25}, "added_cations_1e14_per_cm2": {"La": 1.81, "Tl": 5.44}, "method": "Learned potentials made this structure. NEP89 quenched the two films, and PET-MAD relaxed them, and then, with every mass set to 25 u, melted the middle of the stack at 5000 K, held it at 3200 K for 4.5 ps, cooled it to 1400 K in 9 ps and then to 100 K, and relaxed it. r²SCAN at 500 eV (PAW, Γ point, dipole correction) then relaxed it for up to 12 steps, towards 0.12 eV/Å. Atoms tagged 0 stayed where the potentials put them, and those tagged 2 moved as one body. The undoped stacks' and crystalline oxides' values were calculated beforehand in the DFT code, with the same PAW files. A threshold shift is the vacuum step of a blank, which is the same stack with a layer of HfO₂, less this stack's.", "check_against_measurements": "This method missed its check: for six elements, differences between mean shifts were 0.32 V off, where 0.25 was allowed and predicting no change gives 0.44. That supports a large change's direction, and not its size. The other quantities are unchecked. No measured shift was compared for Tl.", "limits": "There is no silicon channel, gate metal or fixed charge, and the layer was put at the interface by hand. The potentials have no explicit long-range electrostatics. PET-MAD's energies favour large dipoles more than r²SCAN's do, so it probably exaggerates differences between layers. The slab's free faces can set its gap. The melt's height is fixed by an assumed volume for each oxide, which the added thickness mostly repeats.", "note": "This is one small glass. Its step scatters from glass to glass by 0.6 to 1.2 V, depending on the layer, so only the mean of many is a prediction. A state's shares are as the DFT code divides it among the atoms, and another division would give other shares.", "zero_of_the_shifts": "The blank only adds HfO₂ to HfO₂, which should shift nothing, yet its vacuum step lies 0.26 ± 0.05 V from that of the stack with no layer, for an unknown cause. So the zero of these shifts is unsure by about that much, and those from the blank were mostly more negative than the measured ones.", "threshold_shift_of_all_cells_V": {"mean": -1.09, "standard_error": 0.087, "cells": 125, "mean_from_the_stack_with_no_layer": -0.82}, "r2SCAN": {"vacuum_step_hafnia_less_silica_eV": -1.208, "slab_gap_eV": 3.115, "highest_filled_state_shares": {"O": 0.55, "Si": 0.02, "Hf": 0.01, "Tl": 0.41, "La": 0.0}, "lowest_empty_state_shares": {"O": 0.35, "Si": 0.01, "Hf": 0.05, "Tl": 0.54, "La": 0.05}, "threshold_shift_V": 0.434, "largest_force_left_eV_per_angstrom": 0.141, "dopants": {"La": {"effective_coordination_number": 5.85, "oxygen_bond_angstrom": 2.447, "share_of_its_oxygens_on_Si": 0.09, "share_of_its_oxygens_on_Hf": 0.91}, "Tl": {"effective_coordination_number": 2.62, "oxygen_bond_angstrom": 2.52, "share_of_its_oxygens_on_Si": 0.25, "share_of_its_oxygens_on_Hf": 0.75}}, "Si_O_Si_bridges": 46, "oxygens_on_one_Si": 4, "O_O_bonds": 0}, "structure_from_the_learned_potentials": {"cell_angstrom": [10.5, 10.5, 29.0], "elements": "O O O O O O Si O O O O Si O Si O O O O O O Si Si O O O Si O O Si Si O O Si O O O Si Si O O O Si O Si O Si O O O O O Si Si Si O O Si Si O Si O Si O Si O O O Si O O O Si O O O Hf O O O Hf Hf Hf O O O Hf Hf O O O O O O O O O O O Hf O O Hf O Hf O Hf O O Hf Hf O O Hf O O Hf Hf Hf O O O O O Hf Hf Hf O O O O O O Hf O O O Hf Hf O O Hf Hf O O O Tl La Tl Tl Tl O La O Tl O Tl O O", "tags": "10001101011011010100010001101011110100110100101110011000110110110010001012112222121121221212222111111221211221212112211222212111121221121112221211111111111111", "positions_angstrom": [[10.152, 4.798, 12.539], [0.661, 9.747, 8.083], [6.392, 0.08, 5.818], [7.056, 6.276, 7.708], [8.984, 1.389, 11.767], [6.56, 4.506, 9.61], [3.548, 4.322, 8.33], [0.477, 0.253, 13.056], [1.014, 5.761, 5.46], [7.512, 8.075, 10.604], [3.191, 6.848, 11.584], [2.032, 4.522, 5.759], [2.132, 8.806, 10.158], [6.528, 9.191, 9.859], [0.21, 8.219, 5.965], [8.567, 2.122, 9.368], [8.786, 9.761, 6.808], [3.528, 5.369, 9.533], [6.623, 9.384, 8.232], [3.448, 2.837, 8.977], [7.683, 5.137, 8.639], [1.821, 7.66, 11.213], [4.848, 4.446, 7.361], [6.923, 8.059, 5.883], [3.56, 4.6, 5.107], [10.376, 5.884, 9.407], [4.91, 4.627, 11.657], [0.083, 6.417, 7.872], [1.622, 10.079, 9.345], [8.781, 2.547, 7.832], [7.532, 4.521, 12.131], [2.264, 4.524, 11.794], [0.113, 9.139, 13.217], [1.363, 8.265, 12.642], [0.452, 0.403, 5.705], [0.787, 2.545, 11.885], [10.4, 6.648, 6.261], [6.131, 1.59, 6.386], [0.405, 4.398, 9.921], [8.394, 6.762, 12.921], [1.228, 3.154, 5.31], [0.709, 4.106, 11.508], [7.602, 1.926, 6.945], [0.953, 1.858, 6.271], [0.63, 6.814, 10.505], [5.069, 4.354, 5.754], [8.784, 5.824, 9.63], [5.048, 9.017, 10.356], [6.531, 2.433, 11.151], [2.431, 1.623, 6.881], [10.278, 2.245, 7.325], [0.086, 1.115, 11.707], [7.79, 1.51, 10.659], [3.51, 1.493, 8.073], [5.62, 2.829, 5.434], [5.017, 1.381, 7.539], [8.626, 5.172, 13.143], [6.37, 4.055, 11.159], [8.871, 6.285, 5.775], [3.528, 5.32, 11.147], [0.703, 0.472, 10.357], [7.275, 6.494, 6.116], [8.4, 4.622, 14.638], [7.95, 8.16, 12.186], [2.263, 4.556, 7.371], [8.531, 4.134, 7.7], [7.179, 0.093, 10.392], [10.399, 9.663, 6.638], [6.222, 5.468, 5.361], [3.064, 0.186, 8.882], [9.371, 8.986, 12.215], [7.186, 9.444, 6.697], [7.904, 8.828, 19.188], [4.11, 10.235, 23.88], [0.665, 6.157, 16.147], [9.352, 7.426, 19.649], [9.347, 2.589, 21.879], [7.606, 7.795, 23.835], [7.612, 10.238, 23.883], [5.858, 3.836, 23.463], [7.334, 0.136, 18.452], [7.609, 1.178, 22.358], [2.457, 9.612, 19.149], [7.571, 0.286, 16.506], [4.108, 2.542, 23.83], [0.418, 4.604, 17.484], [4.113, 6.423, 22.357], [9.36, 0.059, 22.069], [5.487, 9.537, 18.974], [4.107, 4.986, 23.888], [3.969, 0.045, 16.519], [2.353, 2.582, 21.878], [0.613, 4.982, 23.893], [9.354, 7.836, 21.877], [5.862, 0.06, 22.066], [7.493, 1.337, 20.218], [9.135, 3.472, 17.565], [8.219, 7.354, 16.128], [0.721, 0.18, 18.49], [4.146, 6.834, 20.185], [5.751, 1.569, 18.212], [5.862, 9.088, 23.455], [5.855, 2.586, 21.875], [4.01, 0.346, 18.438], [7.608, 4.987, 23.892], [9.161, 2.735, 19.611], [5.857, 6.604, 18.152], [0.603, 2.54, 23.833], [9.356, 3.837, 23.467], [6.08, 7.749, 19.71], [5.861, 5.307, 22.073], [4.053, 1.481, 20.247], [7.609, 6.426, 22.363], [9.282, 1.008, 18.431], [7.636, 6.557, 20.296], [2.363, 9.085, 23.456], [0.613, 6.42, 22.36], [4.158, 5.376, 18.213], [2.314, 1.584, 18.25], [2.369, 7.832, 21.871], [7.602, 2.544, 23.836], [4.116, 7.793, 23.828], [9.361, 5.31, 22.081], [2.371, 7.698, 19.641], [4.109, 1.174, 22.355], [2.274, 2.931, 19.721], [0.647, 1.366, 20.223], [0.7, 6.754, 20.238], [0.702, 3.335, 15.978], [0.618, 7.791, 23.827], [0.023, 8.678, 18.329], [2.361, 5.304, 22.07], [9.36, 9.089, 23.461], [2.344, 4.352, 18.114], [7.463, 3.849, 19.509], [0.611, 10.232, 23.886], [5.833, 2.798, 19.834], [10.058, 7.739, 16.448], [0.379, 3.822, 19.534], [2.358, 0.056, 22.067], [0.608, 1.172, 22.36], [2.359, 3.836, 23.463], [2.902, 6.993, 17.885], [5.862, 7.835, 21.871], [6.834, 8.904, 13.062], [5.624, 1.858, 15.598], [9.449, 1.808, 15.922], [3.124, 8.353, 15.656], [2.359, 1.376, 15.105], [4.665, 9.896, 12.359], [0.581, 0.38, 16.547], [7.455, 5.236, 16.874], [9.49, 6.17, 18.118], [2.286, 4.844, 14.708], [4.218, 4.023, 19.76], [6.369, 8.658, 15.363], [10.431, 8.771, 14.762], [5.201, 4.397, 16.889]]}, "structure_after_r2SCAN": {"cell_angstrom": [10.5, 10.5, 29.0], "elements": "O O O O O O Si O O O O Si O Si O O O O O O Si Si O O O Si O O Si Si O O Si O O O Si Si O O O Si O Si O Si O O O O O Si Si Si O O Si Si O Si O Si O Si O O O Si O O O Si O O O Hf O O O Hf Hf Hf O O O Hf Hf O O O O O O O O O O O Hf O O Hf O Hf O Hf O O Hf Hf O O Hf O O Hf Hf Hf O O O O O Hf Hf Hf O O O O O O Hf O O O Hf Hf O O Hf Hf O O O Tl La Tl Tl Tl O La O Tl O Tl O O", "tags": "10001101011011010100010001101011110100110100101110011000110110110010001012112222121121221212222111111221211221212112211222212111121221121112221211111111111111", "positions_angstrom": [[10.193, 4.952, 12.455], [0.661, 9.747, 8.083], [6.392, 0.08, 5.818], [7.056, 6.276, 7.708], [9.016, 1.434, 11.725], [6.564, 4.511, 9.611], [3.548, 4.322, 8.33], [0.734, 0.283, 12.679], [1.014, 5.761, 5.46], [7.554, 8.137, 10.561], [3.19, 6.961, 11.504], [2.032, 4.522, 5.759], [1.965, 9.04, 10.359], [6.522, 9.217, 9.849], [0.21, 8.219, 5.965], [8.529, 2.147, 9.365], [8.786, 9.761, 6.808], [3.551, 5.396, 9.508], [6.623, 9.384, 8.232], [3.448, 2.837, 8.977], [7.683, 5.137, 8.639], [1.768, 7.725, 11.227], [4.848, 4.446, 7.361], [6.923, 8.059, 5.883], [3.56, 4.6, 5.107], [10.375, 5.91, 9.395], [4.942, 4.744, 11.651], [0.083, 6.417, 7.872], [1.581, 10.194, 9.328], [8.781, 2.547, 7.832], [7.554, 4.604, 12.14], [2.306, 4.629, 11.788], [0.161, 9.312, 13.091], [1.254, 8.155, 12.702], [0.452, 0.403, 5.705], [0.77, 2.676, 11.9], [10.4, 6.648, 6.261], [6.131, 1.59, 6.386], [0.463, 4.449, 9.888], [8.434, 6.872, 12.866], [1.228, 3.154, 5.31], [0.758, 4.218, 11.481], [7.602, 1.926, 6.945], [0.953, 1.858, 6.271], [0.639, 6.886, 10.439], [5.069, 4.354, 5.754], [8.787, 5.817, 9.636], [5.037, 8.99, 10.312], [6.55, 2.494, 11.213], [2.431, 1.623, 6.881], [10.278, 2.245, 7.325], [0.128, 1.256, 11.54], [7.773, 1.547, 10.668], [3.51, 1.493, 8.073], [5.62, 2.829, 5.434], [5.017, 1.381, 7.539], [8.692, 5.299, 13.069], [6.39, 4.117, 11.174], [8.871, 6.285, 5.775], [3.558, 5.422, 11.117], [0.668, 0.804, 10.089], [7.275, 6.494, 6.116], [8.562, 4.742, 14.576], [7.96, 8.26, 12.148], [2.263, 4.556, 7.371], [8.531, 4.134, 7.7], [7.106, 0.151, 10.4], [10.399, 9.663, 6.638], [6.222, 5.468, 5.361], [3.064, 0.186, 8.882], [9.352, 9.134, 12.186], [7.186, 9.444, 6.697], [8.156, 9.592, 18.892], [4.38, 11.038, 23.612], [0.865, 6.876, 15.924], [9.61, 8.221, 19.44], [9.617, 3.391, 21.611], [7.877, 8.598, 23.567], [7.882, 11.04, 23.615], [6.128, 4.639, 23.195], [7.596, 0.915, 18.176], [7.879, 1.98, 22.09], [2.732, 10.396, 18.823], [7.845, 1.051, 16.241], [4.378, 3.345, 23.562], [0.703, 5.336, 17.255], [4.383, 7.225, 22.089], [9.63, 0.861, 21.801], [5.737, 10.312, 18.661], [4.377, 5.788, 23.62], [4.228, 0.92, 16.214], [2.623, 3.385, 21.609], [0.883, 5.785, 23.624], [9.625, 8.639, 21.609], [6.132, 0.862, 21.797], [7.758, 2.118, 19.953], [9.449, 4.198, 17.354], [8.356, 7.861, 15.907], [0.988, 0.954, 18.164], [4.4, 7.628, 19.921], [6.033, 2.345, 17.94], [6.132, 9.89, 23.187], [6.125, 3.388, 21.606], [4.279, 1.154, 18.143], [7.878, 5.79, 23.624], [9.456, 3.467, 19.362], [6.098, 7.371, 17.91], [0.873, 3.343, 23.565], [9.627, 4.64, 23.199], [6.337, 8.546, 19.435], [6.131, 6.109, 21.805], [4.33, 2.257, 19.972], [7.88, 7.228, 22.094], [9.552, 1.745, 18.173], [7.888, 7.353, 20.039], [2.633, 9.887, 23.187], [0.883, 7.222, 22.092], [4.396, 6.156, 18.045], [2.575, 2.375, 17.984], [2.639, 8.634, 21.602], [7.872, 3.346, 23.567], [4.387, 8.596, 23.56], [9.631, 6.113, 21.812], [2.624, 8.506, 19.368], [4.379, 1.976, 22.087], [2.544, 3.695, 19.471], [0.903, 2.128, 19.952], [0.969, 7.557, 19.991], [1.02, 4.111, 15.729], [0.888, 8.593, 23.559], [0.261, 9.448, 18.086], [2.631, 6.107, 21.802], [9.63, 9.891, 23.192], [2.617, 5.111, 17.891], [7.739, 4.612, 19.231], [0.881, 11.034, 23.618], [6.087, 3.583, 19.552], [10.165, 8.356, 16.328], [0.653, 4.583, 19.312], [2.628, 0.859, 21.798], [0.878, 1.975, 22.092], [2.629, 4.638, 23.195], [3.114, 7.738, 17.642], [6.132, 8.637, 21.602], [6.791, 8.962, 12.978], [5.902, 2.562, 15.26], [9.672, 2.615, 15.613], [3.179, 9.311, 15.421], [2.589, 2.223, 14.784], [4.615, 9.929, 12.266], [0.876, 1.153, 16.235], [7.663, 5.822, 16.805], [9.752, 6.904, 17.949], [2.572, 5.755, 14.536], [4.472, 4.817, 19.589], [6.493, 9.233, 15.305], [10.495, 9.349, 14.666], [5.454, 5.054, 16.834]]}, "run_times": ["melt and quench of 2 cells with the learned potential PET-MAD, 64 runs (158 atoms): 2,806 to 4,915 s each on 4 vCPUs (AMD EPYC, Intel Xeon).", "r²SCAN relaxation, 125 runs (158 atoms): 82 to 870 s each on 16 vCPUs (AMD EPYC, Intel Xeon).", "HSE06 single point, 4 runs (158 atoms): 416 to 994 s each on 16 vCPUs (AMD EPYC, Intel Xeon)."]}